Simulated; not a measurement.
{"formula": "SrMg5Sn3", "space_group": "Cmcm", "property": "Bader charges", "method": {"name": "r²SCAN, with Bader's analysis of the density", "program": "our DFT code", "known_error": "In our tests on over 100 crystals, our DFT code's and VASP's mean charges of an element differed by 0.01 e in the median, and by about 0.3 e at most, in perchlorates, where our DFT code's match a calculation with all the electrons."}, "notes": ["Sites are numbered by element in the order of the structure's list, and are given only where an element's atoms differ by 0.05 e or more.", "A Bader charge is not an oxidation state: in a salt it's usually smaller, and in an alloy it also counts how the atoms share the space.", "Our own script averages the atoms' charges, and gives any maximum of the density on a bond between two like atoms of a non-metal or metalloid to those atoms.", "Electrons between the atoms, as in an electride, count as an atom's unless the density has a maximum there.", "The values leave out spin–orbit coupling."], "structure": {"cell": {"a": 4.662, "b": 15.491, "c": 13.537}, "sites": [["Sr", "4c", 0, 0.1375, 0.25], ["Mg", "4a", 0, 0, 0], ["Mg", "8f", 0, 0.1918, 0.5615], ["Mg", "8f", 0, 0.4483, 0.1391], ["Sn", "4c", 0, 0.9018, 0.25], ["Sn", "8f", 0, 0.3756, 0.5591]], "relaxed_in": "r²SCAN", "starting_structure": "a calculated one from the Alexandria database"}, "values": {"mean_charges_e": {"Sr": 1.43, "Mg": 1.48, "Sn": -2.94}, "charges_of_unlike_sites_e": {"Sn1": -2.9, "Sn2": -2.96}, "mean_basin_volumes_Å3": {"Sr": 24.1, "Mg": 8.2, "Sn": 59.8}}, "ground_state": {"method": "r²SCAN", "program": "our DFT code", "energy_above_hull_meV_per_atom": 52, "magnetic_order": "none"}, "run_times": {"this_property": ["Our DFT code, r²SCAN single point with Bader charges (18 atoms, 192 k-points): 17 s on 16 vCPUs (AMD EPYC)."]}}